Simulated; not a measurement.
{"reaction": "Rh(allyl)(cod) → Rh(cod) + allyl", "what": "Loss of allyl from (allyl)(1,5-cyclooctadiene)rhodium as a radical, in the gas", "ligands": {"allyl": "allyl", "cod": "1,5-cyclooctadiene"}, "about": "Each species is calculated as one uncharged molecule in vacuum, in its lowest form found, whatever its form in a real solid, liquid or vapour. Molecules are chosen to fill series, and some have never been made.", "series": ["Loss of X from Rh(cod)X as a radical, in the gas"], "method": {"program": "The DFT code, in Gaussian basis sets, with all electrons and scalar relativity (X2C).", "structures": "Shapes, conformers and spins were searched with the learned potential OrbMol-v2. The lowest few of each spin were then relaxed in PBE0-D3(BJ), which also gave the harmonic vibrations. That used x2c-TZVPPall on C and H, and the energies' basis on other atoms.", "energies": "Single points on those structures, each with a search for lower electronic states, in x2c-TZVPPall (quadruple zeta from K on) with added diffuse functions, and with no counterpoise correction. Open shells are unrestricted, and so is a singlet where that lowers it. Each species has the spin that is lowest in ωB97M-V, which is the main method. ωB97M(2) is a double hybrid. Its second-order term can fail badly for a partly filled d shell, above all in the first row.", "CCSD(T)": "On restricted Hartree–Fock orbitals, in x2c-TZVPPall, plus MP2's change on going to x2c-QZVPPall with added diffuse functions. Hf to Hg instead have cc-pwCVTZ-PP and cc-pwCVQZ-PP, with core potentials. The valence is correlated, with any shells just under it, and the rest is frozen. It isn't extrapolated to a complete basis. Where CCSD(T)'s reference wasn't Hartree–Fock's lowest determinant, both runs of MP2 kept that reference, by maximum overlap. ", "thermal_terms": "An ideal gas at 1 bar, of rigid rotors with PBE0-D3(BJ)'s unscaled harmonic vibrations. The entropy of modes under about 100 cm⁻¹ is damped by Grimme's formula. Only one conformer counts, so entropies and free energies of floppy molecules are rough. All the methods share these terms, and the spin–orbit shift.", "charges_and_bond_orders": "Intrinsic charges and spin populations come from the DFT code's own form of intrinsic atomic orbitals, and bond orders are Wiberg–Mayer indices in similar orbitals.", "spin_orbit_coupling": "Its shift is that of self-consistent two-component PBE0, in a triple-zeta basis with spin–orbit core potentials on heavy atoms. A light degenerate radical has its first-order lowering instead, and a free F, Cl or Br atom has its hydride's shift plus that lowering (an atom's from the DFT code's built-in PBE atom)."}, "check_against_measurements": "This reaction counts as unchecked, as the check had too few cases like it. On 30 measured transition metals' bond enthalpies (nearly all to F, Cl or methyl, and none of them to Zr or Hf), ωB97M-V is off by a mean of 18 kJ/mol (4.8%), and passes the marks that were set beforehand.", "check_of_the_search": "Of 139 random reactions that were searched again, with 2.5 times the effort and other random starts, 0 of 263 species and 2 of 32 saddles came out over 4 kJ/mol lower. The largest fall in a barrier was 41 kJ/mol (13%). The reaction enthalpies moved by a mean of 0.1 kJ/mol (0.04%). That leaves out 1 whose repeat hadn't ended.", "doubts": ["Some of these results are doubtful; see the notes after them."], "products_less_reactants": {"enthalpy_at_298_K_kJ_per_mol": {"ωB97M-V": 308.4, "PBE0-D3(BJ)": 301.7, "r²SCAN-D4": 304.8, "ωB97M(2)": 344.4, "CCSD(T)": 327.0}, "agreement": "The 5 values agree on its sign. They span 43 kJ/mol, or 14% of ωB97M-V's.", "its_parts_kJ_per_mol": {"ωB97M-V electronic energy": 321.3, "spin–orbit shift": -0.3, "PBE0-D3(BJ) zero-point energy": -15.5, "heating to 298 K": 2.9}, "PBE0-D3(BJ)_entropy_at_298_K_J_per_mol_K": 194, "ωB97M-V_Gibbs_energy_at_1_bar_kJ_per_mol": {"298 K": 251, "500 K": 210, "700 K": 171}, "D3(BJ)_dispersion's_part_of_PBE0's_value_kJ_per_mol": 18.0}, "the_broken_bond_in_PBE0-D3(BJ)": {"ligand": "allyl", "binds": "by 3 of its 3 possible donor atoms", "distances_Å": {"Rh–C": [2.144, 2.148, 2.163]}, "sum_of_those_bonds'_orders": 1.18, "ligand's_intrinsic_charge_e": -0.32, "ligand's_Bader_charge_e": -0.26, "electronic_energy_to_part_the_unrelaxed_fragments_kJ_per_mol": 361, "their_relaxation_afterwards_kJ_per_mol": {"the rest": -6, "the ligand": -41}}, "ceilings_on_the_rate": {"method": "A rough ceiling, as no path was searched: the equilibrium constant, times the rate at which the two products would rejoin if every collision of hard spheres 5 Å across did so, and at most kT/h. A barrier to rejoining, a change of spin or the need to line up makes the real rate lower, perhaps by powers of ten. It's the forward rate alone, in the high-pressure limit, so a small molecule at a reactor's pressure can be far slower, and a surface far faster. The rates aren't checked against measurements, and an error of 10 kJ/mol changes one 8-fold at 300 °C. The methods share their entropies, whose error can be tenfold too, and isn't in the spread.", "200 °C": {"log10_of_the_rate_per_s": {"ωB97M-V": -14.0, "PBE0-D3(BJ)": -13.3, "r²SCAN-D4": -13.6, "ωB97M(2)": -18.0, "CCSD(T)": -16.1}, "spread_across_methods_in_powers_of_ten": 4.7, "in_ωB97M-V": {"set_by": "the products' parting", "ΔH_kJ_per_mol": 308, "log10_of_the_prefactor_of_exp(−ΔH/RT)_per_s": 20.0}}, "300 °C": {"log10_of_the_rate_per_s": {"ωB97M-V": -8.1, "PBE0-D3(BJ)": -7.5, "r²SCAN-D4": -7.7, "ωB97M(2)": -11.3, "CCSD(T)": -9.8}, "spread_across_methods_in_powers_of_ten": 3.9, "in_ωB97M-V": {"set_by": "the products' parting", "ΔH_kJ_per_mol": 307, "log10_of_the_prefactor_of_exp(−ΔH/RT)_per_s": 19.9}}, "400 °C": {"log10_of_the_rate_per_s": {"ωB97M-V": -3.9, "PBE0-D3(BJ)": -3.4, "r²SCAN-D4": -3.6, "ωB97M(2)": -6.7, "CCSD(T)": -5.3}, "spread_across_methods_in_powers_of_ten": 3.3, "in_ωB97M-V": {"set_by": "the products' parting", "ΔH_kJ_per_mol": 306, "log10_of_the_prefactor_of_exp(−ΔH/RT)_per_s": 19.8}}}, "species": [{"species": "Rh(allyl)(cod)", "name": "(allyl)(1,5-cyclooctadiene)rhodium", "formula": "C11H17Rh", "spin": "singlet", "spins_tried": ["singlet", "triplet"], "starts_relaxed": {"by the learned potential": 54, "by DFT, until clearly higher": 2}, "in_PBE0-D3(BJ)": {"bonds_to_the_centre": [{"ligand": "allyl", "count": 1, "binds": "by 3 of its 3 possible donor atoms", "distances_Å": {"Rh–C": [2.144, 2.148, 2.163]}, "sum_of_those_bonds'_orders": 1.18, "ligand's_intrinsic_charge_e": -0.32}, {"ligand": "cod", "count": 1, "binds": "by 4 of its 4 possible donor atoms", "distances_Å": {"Rh–C": [2.136, 2.141, 2.152, 2.157]}, "sum_of_those_bonds'_orders": 1.74, "ligand's_intrinsic_charge_e": -0.21}], "angles_degrees": {"allyl–Rh–cod": [166]}, "centre's_charge_e": {"intrinsic": 0.53, "Bader": 0.4}, "dipole_moment_D": 0.76, "highest_filled_level_eV": -5.81, "orbital_gap_eV": 4.94, "zero_point_energy_kJ_per_mol": 664.0, "entropy_at_298_K_J_per_mol_K": 444, "strongest_harmonic_infrared_bands_[cm⁻¹,km/mol]": [[3011, 102], [3067, 96], [3100, 47], [3160, 52], [3213, 29]], "atoms_Å": "Rh 0.000 0.000 0.000; C -0.351 -1.128 -1.789; C 0.451 -1.900 -0.929; C 1.630 -1.337 -0.411; H -1.329 -1.489 -2.083; H 0.131 -0.462 -2.504; H 0.037 -2.791 -0.467; H 2.220 -0.670 -1.041; H 2.189 -1.860 0.354; C -1.020 -0.091 2.789; C -2.206 0.524 2.035; C -2.025 0.492 0.535; C -1.478 1.535 -0.207; C -0.941 2.821 0.361; C -0.056 2.615 1.597; C 0.729 1.324 1.539; C 0.305 0.126 2.111; H -0.990 0.290 3.819; H -1.172 -1.170 2.870; H -2.372 1.553 2.359; H -3.114 -0.023 2.297; H -2.649 -0.219 0.002; H -1.733 1.574 -1.264; H -1.758 3.519 0.589; H -0.347 3.301 -0.420; H -0.658 2.640 2.508; H 0.639 3.453 1.680; H 1.796 1.428 1.360; H 1.067 -0.604 2.366"}}, {"species": "Rh(cod)", "name": "(1,5-cyclooctadiene)rhodium", "formula": "C8H12Rh", "spin": "doublet", "⟨S²⟩_in_ωB97M-V": 0.755, "spins_tried": ["doublet", "quartet"], "starts_relaxed": {"by the learned potential": 46, "by DFT, until clearly higher": 3}, "in_PBE0-D3(BJ)": {"bonds_to_the_centre": [{"ligand": "cod", "count": 1, "binds": "by 4 of its 4 possible donor atoms", "distances_Å": {"Rh–C": [2.103, 2.104, 2.114, 2.114]}, "sum_of_those_bonds'_orders": 2.13, "ligand's_intrinsic_charge_e": -0.33}], "centre's_charge_e": {"intrinsic": 0.33, "Bader": 0.21}, "centre's_intrinsic_spin_population": 0.81, "dipole_moment_D": 0.4, "highest_filled_level_eV": -4.47, "orbital_gap_eV": 3.42, "zero_point_energy_kJ_per_mol": 474.7, "entropy_at_298_K_J_per_mol_K": 380, "strongest_harmonic_infrared_bands_[cm⁻¹,km/mol]": [[3010, 93], [3062, 80], [3096, 35], [3113, 35], [3131, 55]], "atoms_Å": "Rh 0.000 0.000 0.000; C 2.752 0.582 0.831; C 1.909 1.163 1.984; C 0.442 0.798 1.907; C -0.519 1.597 1.267; C -0.225 2.876 0.525; C 0.980 2.790 -0.433; C 1.177 1.416 -1.039; C 2.004 0.435 -0.469; H 3.103 -0.412 1.118; H 3.654 1.194 0.697; H 2.321 0.809 2.931; H 2.005 2.251 2.006; H 0.081 0.111 2.671; H -1.553 1.482 1.590; H -0.075 3.708 1.225; H -1.118 3.128 -0.052; H 1.893 3.085 0.087; H 0.843 3.522 -1.232; H 0.975 1.332 -2.105; H 2.393 -0.333 -1.137"}}, {"species": "allyl", "name": "allyl radical", "formula": "C3H5", "smiles": "[CH2]C=C", "spin": "doublet", "⟨S²⟩_in_ωB97M-V": 0.783}], "notes_on_the_results": {"doubts": ["The reaction energy by ωB97M(2) lies 36 kJ/mol outside the range of ωB97M-V, PBE0-D3(BJ) and r²SCAN-D4. Either side may be wrong, as where one determinant describes a species badly.", "The DFT code warned of allyl in CCSD(T) (reference not lowest), so that method's value is less sure."]}, "run_times": ["search over shapes, conformers and spins, with the learned potential OrbMol-v2, 3 runs (8 to 29 atoms): 24 to 453 s each on 4 vCPUs (AMD EPYC).", "PBE0-D3(BJ) relaxations and vibrations, in the DFT code (29 atoms): 260 s on 16 vCPUs (AMD EPYC).", "single points in four functionals, with PBE0's charges and bond orders, in the DFT code (29 atoms): 166 s on 16 vCPUs (AMD EPYC).", "PBE0-D3(BJ) relaxations and vibrations, in the DFT code (21 atoms): 564 s on 8 vCPUs (AMD EPYC).", "single points in four functionals, with PBE0's charges and bond orders, in the DFT code (21 atoms): 343 s on 8 vCPUs (AMD EPYC).", "PBE0-D3(BJ) relaxations and vibrations, in the DFT code (8 atoms): 36 s on 4 vCPUs (AMD EPYC).", "single points in four functionals, with PBE0's charges and bond orders, in the DFT code (8 atoms): 14 s on 4 vCPUs (AMD EPYC).", "PBE0 single points without and with spin–orbit coupling, in the DFT code, 2 runs (21 to 29 atoms): 24 to 114 s each on 8 vCPUs (AMD EPYC).", "CCSD(T) in a triple-zeta basis, and MP2 in a quadruple-zeta one, in the DFT code, 2 runs (21 to 29 atoms): 66 to 117 s each on one H200.", "PBE0 single points without and with spin–orbit coupling, in the DFT code (8 atoms): 6 s on 4 vCPUs (AMD EPYC).", "CCSD(T) in a triple-zeta basis, and MP2 in a quadruple-zeta one, in the DFT code, 2 runs (8 atoms): 27 to 34 s each on 8 vCPUs (AMD EPYC).", "PBE0-D3(BJ) single points of the two unrelaxed fragments, in the DFT code (21 atoms): 14 s on 8 vCPUs (AMD EPYC)."]}